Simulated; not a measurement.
{"material": "amorphous Al₀.₉Be₀.₁O₁.₂₄N₀.₁₄ on GaN", "family": "amorphous insulators on GaN and silicon carbide", "design": {"channel": "GaN", "host": "Al", "guest": "Be", "share": 0.1, "nitrogen": 0.1}, "what": "one cell of amorphous Al₀.₉Be₀.₁O₁.₂₄N₀.₁₄", "formula": "Al47Be5N7O65", "method": "Quenched from the melt with the learned potential PET-MAD, which also gave the vibrations, and relaxed with its cell in r²SCAN (our DFT code). The gap with vibrations is from one snapshot, so its difference from the gap at rest is noisy. A gap is at Γ. It passes over one filled level for every 20 anions, and up to as many empty ones that are spread over fewer than ten atoms. The optical permittivity is from r²SCAN in VASP.", "check_against_measurements": {"summary": "Barriers for holes were compared with 18 photoemission values from three groups, mostly of simple oxides on GaN. A change of insulator within one group's values was 0.63 eV off, against 1.03 eV for predicting no change, but among the metal oxides alone it was hardly better than predicting no change. Barriers for electrons failed the same check (1.6 eV off, no better than no change), and oxynitrides, the interface's own dipole and the other properties are unchecked.", "properties": {"barrier for holes": {"bar": "missed, with an error in a change of 0.63 eV, where 0.5 was allowed and predicting no change gives 1.03", "least_change_taken_as_resolved": "0.65 eV"}}, "failed": {"barrier for electrons": "an error in a change of 1.63 eV, against a bar of 0.50 and 1.60 for predicting no change"}}, "known_limit": "Against 12 measured cases on GaN and SiC, ten of this method's conduction edges were within about 0.8 eV, as often high as low. MgO's was about 3 eV too low, and that of an oxide of Al and Ti 1.5 eV too high. So a change in the barrier for electrons between insulators was no better than predicting none.", "caveats": ["By our own rule, a cell is partly crystallised if its cations' strongest Bragg peak is over half a perfect crystal's. Glassy ones have 0.15 to 0.4 of it, and some lie between.", "The hybrid's gaps of these glasses can miss those of real films by about 2 eV either way. Silica's is 9.9 eV against a measured 8.9 (Afanas'ev and Stesmans, 2000), and MgO's barriers on GaN are 2.3 eV for holes and 0.1 for electrons, against a measured 1.2 and 2.8 (Supardan and colleagues, 2019)."], "quench_ps": 13.8, "partly_crystallised": false, "gap_ev": {"r2scan": 4.236, "hse06": 5.211, "dielectric_dependent_pbe0": 6.912, "dielectric_dependent_pbe0_with_vibrations": 6.538}, "cations": {"Al": {"anions_around": 4.447, "median_bond_angstrom": 1.811}, "Be": {"anions_around": 3.0, "median_bond_angstrom": 1.576}}, "largest_force_left_ev_angstrom": 0.03, "structure_from_learned_potential": {"lattice_angstrom": [[11.151, 0.0, 0.0], [0.0, 11.151, 0.0], [0.0, 0.0, 11.151]], "sites_fractional": [["Al", 0.9354, 0.0546, 0.3652], ["Al", 0.5969, 0.1803, 0.5248], ["O", 0.5366, 0.8726, 0.459], ["Al", 0.0083, 0.3103, 0.5267], ["N", 0.6402, 0.3139, 0.4327], ["O", 0.8981, 0.5917, 0.1749], ["O", 0.9301, 0.8938, 0.3034], ["Al", 0.4295, 0.6398, 0.7009], ["Al", 0.9424, 0.8208, 0.4436], ["O", 0.5308, 0.5978, 0.0655], ["Al", 0.8692, 0.1846, 0.1384], ["O", 0.2246, 0.1273, 0.2155], ["Al", 0.8074, 0.019, 0.912], ["O", 0.3288, 0.2379, 0.4039], ["N", 0.4766, 0.5961, 0.8452], ["O", 0.4539, 0.9774, 0.2037], ["Al", 0.0291, 0.3656, 0.9875], ["Al", 0.2613, 0.1914, 0.9312], ["O", 0.4286, 0.0354, 0.7921], ["Al", 0.4685, 0.2003, 0.7743], ["O", 0.9666, 0.6633, 0.4336], ["O", 0.1141, 0.369, 0.6486], ["O", 0.468, 0.2309, 0.2102], ["O", 0.1867, 0.1505, 0.5991], ["Al", 0.8798, 0.2531, 0.774], ["Al", 0.331, 0.1506, 0.5347], ["O", 0.9117, 0.2015, 0.4219], ["O", 0.7659, 0.7294, 0.35], ["Al", 0.1199, 0.0066, 0.2326], ["O", 0.5436, 0.4329, 0.2401], ["O", 0.5464, 0.108, 0.3907], ["Al", 0.3564, 0.8963, 0.8113], ["Al", 0.6347, 0.4696, 0.3695], ["Be", 0.3911, 0.5982, 0.9667], ["O", 0.8115, 0.5835, 0.7037], ["Al", 0.8054, 0.313, 0.3911], ["O", 0.465, 0.191, 0.6124], ["O", 0.4228, 0.8842, 0.9591], ["Al", 0.6501, 0.3096, 0.9045], ["Al", 0.2395, 0.4188, 0.078], ["O", 0.8265, 0.8834, 0.7605], ["O", 0.163, 0.6281, 0.3022], ["O", 0.6918, 0.0684, 0.5828], ["Al", 0.7867, 0.5212, 0.8571], ["O", 0.3091, 0.9871, 0.527], ["Al", 0.8593, 0.598, 0.3344], ["O", 0.1098, 0.5006, 0.0424], ["Al", 0.3887, 0.8514, 0.5308], ["O", 0.1986, 0.8688, 0.8382], ["O", 0.1725, 0.2876, 0.0163], ["N", 0.7141, 0.6824, 0.893], ["O", 0.9305, 0.3299, 0.1112], ["Be", 0.5733, 0.4668, 0.1042], ["Al", 0.2015, 0.4801, 0.3685], ["O", 0.3679, 0.4761, 0.4086], ["Al", 0.3762, 0.1081, 0.1684], ["O", 0.1602, 0.1148, 0.8381], ["O", 0.7559, 0.2183, 0.2475], ["O", 0.7727, 0.3613, 0.8083], ["Al", 0.5459, 0.9662, 0.3254], ["Al", 0.4057, 0.4349, 0.8247], ["Al", 0.8733, 0.0087, 0.6661], ["O", 0.8693, 0.9528, 0.5086], ["Al", 0.1404, 0.9938, 0.5443], ["O", 0.8025, 0.1395, 0.0103], ["Al", 0.6423, 0.6959, 0.4747], ["Al", 0.1615, 0.7143, 0.8827], ["O", 0.843, 0.844, 0.0829], ["O", 0.1024, 0.3457, 0.3989], ["Be", 0.8099, 0.5109, 0.5797], ["O", 0.3546, 0.4595, 0.9808], ["O", 0.285, 0.6954, 0.9807], ["O", 0.3867, 0.7994, 0.6873], ["O", 0.5074, 0.6442, 0.5625], ["N", 0.2568, 0.3882, 0.2327], ["O", 0.8793, 0.4068, 0.5152], ["O", 0.0101, 0.2954, 0.8494], ["O", 0.9688, 0.9639, 0.9326], ["O", 0.8244, 0.1072, 0.7826], ["O", 0.0903, 0.8357, 0.505], ["Be", 0.9609, 0.8518, 0.0105], ["Al", 0.4037, 0.3585, 0.2988], ["O", 0.578, 0.1662, 0.8969], ["Al", 0.1799, 0.5092, 0.6668], ["Al", 0.6047, 0.2223, 0.2904], ["Al", 0.5336, 0.689, 0.1933], ["O", 0.3297, 0.2772, 0.8163], ["O", 0.3881, 0.7383, 0.1903], ["O", 0.0945, 0.0413, 0.3956], ["Al", 0.4129, 0.6196, 0.4375], ["Al", 0.3225, 0.8275, 0.0712], ["O", 0.7049, 0.9527, 0.3318], ["O", 0.3364, 0.5047, 0.6922], ["O", 0.7175, 0.5551, 0.4829], ["O", 0.5376, 0.3519, 0.7951], ["O", 0.0362, 0.9838, 0.6758], ["O", 0.1339, 0.6175, 0.7684], ["O", 0.0334, 0.737, 0.9796], ["O", 0.1669, 0.5511, 0.5164], ["O", 0.7852, 0.4532, 0.2915], ["Al", 0.2554, 0.7578, 0.2749], ["Al", 0.7637, 0.7412, 0.7361], ["O", 0.5512, 0.633, 0.345], ["O", 0.6436, 0.7925, 0.1549], ["Al", 0.7064, 0.8048, 0.0062], ["N", 0.1974, 0.8759, 0.1732], ["Al", 0.7003, 0.9339, 0.5027], ["O", 0.3716, 0.1098, 0.0113], ["Al", 0.5121, 0.0243, 0.9373], ["Al", 0.084, 0.9792, 0.8259], ["Al", 0.9946, 0.6045, 0.0514], ["Al", 0.8203, 0.4482, 0.1159], ["N", 0.6825, 0.42, 0.0252], ["O", 0.9052, 0.5036, 0.9629], ["O", 0.7104, 0.7887, 0.5849], ["O", 0.6613, 0.945, 0.9453], ["O", 0.9774, 0.0912, 0.2079], ["Al", 0.1372, 0.6905, 0.4578], ["N", 0.3089, 0.7458, 0.4344], ["Al", 0.1974, 0.2521, 0.3106], ["O", 0.9629, 0.2086, 0.6458], ["Al", 0.7849, 0.8459, 0.2379], ["Al", 0.1121, 0.2272, 0.724], ["Be", 0.5851, 0.6204, 0.928]]}, "structure_after_r2scan": {"lattice_angstrom": [[11.364, 0.038, 0.149], [0.038, 11.173, -0.023], [0.149, -0.023, 10.938]], "sites_fractional": [["Al", 0.9375, 0.0582, 0.3591], ["Al", 0.5896, 0.1825, 0.5215], ["O", 0.5345, 0.8692, 0.4542], ["Al", 0.0055, 0.3159, 0.5275], ["N", 0.6404, 0.3164, 0.4365], ["O", 0.8945, 0.5941, 0.1756], ["O", 0.9245, 0.8992, 0.3032], ["Al", 0.4275, 0.6412, 0.7016], ["Al", 0.9417, 0.8216, 0.4412], ["O", 0.5339, 0.5935, 0.0716], ["Al", 0.8706, 0.1868, 0.1371], ["O", 0.2277, 0.1309, 0.2144], ["Al", 0.8106, 0.0165, 0.9196], ["O", 0.327, 0.2415, 0.4016], ["N", 0.4761, 0.5963, 0.8457], ["O", 0.4621, 0.9809, 0.1991], ["Al", 0.0276, 0.3645, 0.986], ["Al", 0.2638, 0.1929, 0.9311], ["O", 0.4355, 0.0349, 0.7888], ["Al", 0.4715, 0.1999, 0.7739], ["O", 0.9633, 0.6647, 0.4331], ["O", 0.1135, 0.373, 0.6555], ["O", 0.4661, 0.2335, 0.2026], ["O", 0.1859, 0.1519, 0.5962], ["Al", 0.8786, 0.2373, 0.7751], ["Al", 0.3296, 0.1529, 0.5333], ["O", 0.9081, 0.2017, 0.4178], ["O", 0.7641, 0.734, 0.3537], ["Al", 0.1252, 0.0119, 0.2284], ["O", 0.5497, 0.4221, 0.2423], ["O", 0.5427, 0.1156, 0.383], ["Al", 0.3608, 0.8995, 0.8107], ["Al", 0.6342, 0.4703, 0.3728], ["Be", 0.3836, 0.5989, 0.9625], ["O", 0.8044, 0.573, 0.7069], ["Al", 0.8016, 0.311, 0.3908], ["O", 0.4576, 0.1963, 0.6101], ["O", 0.4289, 0.8821, 0.9564], ["Al", 0.6504, 0.3058, 0.9028], ["Al", 0.2334, 0.4221, 0.0748], ["O", 0.8442, 0.8536, 0.7696], ["O", 0.1652, 0.6319, 0.3011], ["O", 0.67, 0.0686, 0.5845], ["Al", 0.7794, 0.51, 0.8643], ["O", 0.3087, 0.9887, 0.5225], ["Al", 0.8526, 0.5991, 0.34], ["O", 0.1047, 0.5007, 0.0395], ["Al", 0.3879, 0.8531, 0.5274], ["O", 0.2061, 0.8736, 0.8468], ["O", 0.1706, 0.2906, 0.0131], ["N", 0.7083, 0.6761, 0.8978], ["O", 0.9298, 0.3317, 0.1136], ["Be", 0.5793, 0.4663, 0.1057], ["Al", 0.2012, 0.4834, 0.3672], ["O", 0.3651, 0.4792, 0.4039], ["Al", 0.3788, 0.1079, 0.1682], ["O", 0.1658, 0.1183, 0.8366], ["O", 0.753, 0.2206, 0.2441], ["O", 0.7737, 0.3482, 0.8053], ["Al", 0.5505, 0.9711, 0.324], ["Al", 0.4086, 0.4339, 0.8228], ["Al", 0.8918, 0.9737, 0.6797], ["O", 0.8648, 0.9434, 0.5218], ["Al", 0.1432, 0.9958, 0.5399], ["O", 0.8047, 0.1446, 0.0066], ["Al", 0.6384, 0.6996, 0.4762], ["Al", 0.1643, 0.7197, 0.8876], ["O", 0.8386, 0.8497, 0.0787], ["O", 0.1023, 0.3481, 0.4], ["Be", 0.8046, 0.5071, 0.5803], ["O", 0.3493, 0.4633, 0.9783], ["O", 0.2849, 0.6977, 0.9837], ["O", 0.387, 0.8007, 0.6861], ["O", 0.5061, 0.6404, 0.5609], ["N", 0.256, 0.3907, 0.2303], ["O", 0.8769, 0.4076, 0.5115], ["O", 0.0032, 0.2822, 0.8545], ["O", 0.9735, 0.9671, 0.9346], ["O", 0.8315, 0.0867, 0.7763], ["O", 0.0883, 0.8385, 0.4965], ["Be", 0.9592, 0.8527, 0.0091], ["Al", 0.4005, 0.3601, 0.294], ["O", 0.5779, 0.1649, 0.8984], ["Al", 0.1824, 0.5108, 0.6696], ["Al", 0.6014, 0.2343, 0.2846], ["Al", 0.534, 0.693, 0.1938], ["O", 0.3368, 0.2784, 0.8188], ["O", 0.3909, 0.7416, 0.1908], ["O", 0.0913, 0.0436, 0.3929], ["Al", 0.4128, 0.6195, 0.4364], ["Al", 0.3272, 0.8301, 0.0709], ["O", 0.7059, 0.9574, 0.3367], ["O", 0.3367, 0.5062, 0.6923], ["O", 0.719, 0.5594, 0.4818], ["O", 0.5406, 0.3512, 0.795], ["O", 0.0484, 0.9779, 0.6798], ["O", 0.1396, 0.6238, 0.7708], ["O", 0.0342, 0.7391, 0.9837], ["O", 0.1632, 0.5521, 0.5176], ["O", 0.7812, 0.4541, 0.2896], ["Al", 0.2576, 0.7607, 0.277], ["Al", 0.7599, 0.7282, 0.7394], ["O", 0.5533, 0.6294, 0.3429], ["O", 0.6438, 0.795, 0.1579], ["Al", 0.7053, 0.8039, 0.0046], ["N", 0.2048, 0.8804, 0.1752], ["Al", 0.6993, 0.9355, 0.5114], ["O", 0.3693, 0.107, 0.0087], ["Al", 0.5157, 0.0223, 0.9355], ["Al", 0.094, 0.9827, 0.8325], ["Al", 0.9907, 0.6044, 0.0485], ["Al", 0.8205, 0.4495, 0.1162], ["N", 0.6874, 0.4227, 0.0189], ["O", 0.9048, 0.502, 0.9603], ["O", 0.6983, 0.7889, 0.5953], ["O", 0.6643, 0.9458, 0.9438], ["O", 0.9818, 0.0933, 0.1999], ["Al", 0.1339, 0.691, 0.4585], ["N", 0.308, 0.7442, 0.4377], ["Al", 0.1984, 0.2559, 0.3105], ["O", 0.9678, 0.2105, 0.6436], ["Al", 0.7824, 0.8497, 0.2399], ["Al", 0.1084, 0.2282, 0.7232], ["Be", 0.581, 0.6183, 0.9309]]}, "run_times": ["r²SCAN and HSE06 on the channel's crystal in our DFT code (4 atoms): 11 s on 16 vCPUs (Intel Xeon).", "melt, quench and vibrations of the glass with PET-MAD, 6 runs (124 atoms): 2,206 to 2,318 s each on 4 vCPUs (AMD EPYC).", "r²SCAN relaxation of the glass in our DFT code, 6 runs (124 atoms): 86 to 354 s each on 16 vCPUs (AMD EPYC, Intel Xeon).", "levels of the glass in our DFT code, once with HSE06 and twice with dielectric-dependent PBE0, 6 runs (124 atoms): 117 to 276 s each on 16 vCPUs (AMD EPYC, Intel Xeon).", "melt and quench of the insulator on the channel with PET-MAD, 10 runs (312 atoms): 999 to 1,919 s each on 16 vCPUs (AMD EPYC, Intel Xeon).", "r²SCAN relaxation of the stack in our DFT code, 10 runs (402 atoms): 303 to 909 s each on 16 vCPUs (AMD EPYC, Intel Xeon)."]}